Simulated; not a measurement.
{"film": "amorphous SiO₂ of ordinary density, built by bond switching", "gas": "N₂", "method": "Plane-wave PAW DFT in VASP 6.6.1, at Γ, in fixed periodic cells with one neutral molecule or atom of the gas. The learned potential PET-MAD-S 1.6, with D3, proposed the sites and paths, and chose the optimiser's steps. Any structure here was then relaxed on r²SCAN+rVV10's own forces, with a cutoff of 400 eV and VASP's standard PAW datasets for most non-metals. Those settings also gave the vibrations, and leave multiple bonds such as N₂'s about 1% too long. Energies are single points at those structures, with more accurate datasets and a cutoff of 600 eV, in r²SCAN+rVV10, rev-vdW-DF2, PBE0-D3(BJ) and r²SCAN. The last lacks long-range dispersion, and any of them may prefer another site or path than the first's. Spin is assumed to be absent. Energies have no zero-point or thermal term, unless they say so.", "cells": "The film is modelled by 5 periodic cells, with no surface, which were chosen from 12 for a low energy and a wide gap. Each was built from chosen groups, with no dangling bond, by Wooten, Winer and Weaire's bond switching on our own rough springs, at a chosen 2.2 g/cm³, so its chemistry is assumed, and a deposited film has more defects. The learned potential PET-MAD-S 1.6 then relaxed each, with or without a brief anneal, and kept whichever of 50 or more local disturbances lowered it, and r²SCAN+rVV10 relaxed it to zero stress. This case tried 5 of them, with their atoms relaxed again in VASP.", "check_against_measurements": "This case is in a set that passed. r²SCAN+rVV10's medians, with zero-point energy, were compared with measurements by marks that were set beforehand. For He, Ne, H₂, O₂, Ar and N₂ in plain, melt-quenched amorphous SiO₂ they're 0.07 eV from silica glass's heats of solution on average, and five bind too strongly. That passes the mark of 0.1 eV, but is 64% of their mean size, so it shows little more than that they're small. SiO₂ of ordinary density that was built by bond switching does the same.", "known_errors": "These are in r²SCAN+rVV10, with percentages of the values' mean size. A case's cells scatter by 0.12 eV (33%) on average, as a standard deviation, so a median of five is itself rough. In cells of 22 films, nearly all of light elements, eight k-points, relaxing at the final settings, or single points in a second code (our DFT code) each moved the value by at most 0.006 eV (under 2%) on average, as did eight copies of the cell with one molecule, in the learned potential. A harder search from another seed found a site more than 0.05 eV lower in 1 of 30 cells, by 0.38 eV (57% of that one).", "film_alone": {"atoms_in_a_cell": {"Si": 36, "O": 72}, "density_g_per_cm3": 2.24, "median_gap_at_Γ_eV": {"r²SCAN+rVV10": 6.28, "rev-vdW-DF2": 5.5, "PBE0-D3(BJ)": 8.31, "r²SCAN": 6.41}}, "definitions": "A cell's energy of solution is that of moving one molecule or atom from the vacuum to the lowest site found in that cell, and is negative where it binds. The gas has to stay whole, with no new covalent bond, though it may bind to a metal's ion, and H₂O, NH₃, HF and H₂ to any cation. The potential relaxed it from dozens of starts in each cell, and r²SCAN+rVV10 from the lowest few of those. A real film also has rare sites that cells so small lack, which could hold the first of a gas more tightly. The gas's vibrations are harmonic, with the film held. One whose force constant is negative or under 0.05 eV/Å² is listed as soft, and is raised to that wherever it's used. The film's strain energy is that of its atoms as they stand, with the gas taken away, minus the relaxed film's. Two of the film's atoms count as bonded up to 0.33 Å beyond their covalent radii's sum, but not a metal to a metal, Si or Ge, nor two cations that only share an edge. A bond is listed as broken or made only if their distance also changes by more than 0.5 Å.", "cells_with_a_value": 5, "free_gas_in_r²SCAN+rVV10": {"bonds_Å": [1.111], "wavenumbers_per_cm": [2500]}, "median_energy_of_solution_eV": {"r²SCAN+rVV10": -0.29, "rev-vdW-DF2": -0.25, "PBE0-D3(BJ)": -0.27, "r²SCAN": -0.06}, "methods_with_dispersion_agree": {"on_the_sign": true, "spread_eV": 0.04, "as_a_percent_of_r²SCAN+rVV10's": 14}, "r²SCAN+rVV10's_median_with_the_gas's_zero-point_energy_eV": -0.26, "by_cell": {"cell 1": {"energy_above_the_free_gas_eV": {"r²SCAN+rVV10": -0.3, "rev-vdW-DF2": -0.28, "PBE0-D3(BJ)": -0.3, "r²SCAN": -0.08}, "r²SCAN+rVV10": {"zero-point_energy_above_the_free_gas's_eV": 0.02, "gas's_wavenumbers_per_cm": ["soft", 60, 80, 100, 110, 2500], "gas's_bonds_Å": [1.112], "nearest_contacts_Å": "N···O 3.13, N···O 3.17, N···O 3.19, N···O 3.20, N···O 3.28, N···O 3.32", "gas's_Bader_charge": 0.0, "from_its_centre_to_the_untouched_film's_nearest_atom_Å": 3.25, "film's_largest_move_Å": "O 0.06", "film's_strain_energy_eV": 0.0, "film's_bonds_changed": "none", "gas's_atoms_from_its_centre_Å": "N 0.27 0.49 -0.03; N -0.27 -0.49 0.03", "film's_atoms_within_4_Å_of_that_centre": "O 2.41 -1.36 1.70; O 0.21 -0.83 3.17; O -1.82 -0.24 -2.73; O -2.08 2.50 -0.51; O 1.39 -2.15 -2.13; O -2.30 -0.04 2.65; O -0.73 2.22 -2.68; Si 1.50 -1.79 2.97; O -1.13 -2.76 -2.50"}}, "cell 2": {"energy_above_the_free_gas_eV": {"r²SCAN+rVV10": -0.29, "rev-vdW-DF2": -0.27, "PBE0-D3(BJ)": -0.3, "r²SCAN": -0.08}, "r²SCAN+rVV10": {"zero-point_energy_above_the_free_gas's_eV": 0.02, "gas's_wavenumbers_per_cm": [40, 40, 60, 80, 90, 2490], "gas's_bonds_Å": [1.112], "nearest_contacts_Å": "N···O 3.15, N···O 3.27, N···O 3.27, N···O 3.28, N···O 3.34, N···O 3.36", "gas's_Bader_charge": -0.01, "from_its_centre_to_the_untouched_film's_nearest_atom_Å": 3.24, "film's_largest_move_Å": "O 0.02", "film's_strain_energy_eV": 0.0, "film's_bonds_changed": "none", "gas's_atoms_from_its_centre_Å": "N 0.38 0.11 0.39; N -0.38 -0.11 -0.39", "film's_atoms_within_4_Å_of_that_centre": "O -2.69 1.44 1.07; O 2.32 -2.16 -0.96; O 3.36 0.29 -1.36; O -1.08 -2.93 -1.91; O 2.68 2.50 -0.02; O -0.11 -1.09 -3.50; O 1.78 1.99 -2.54; O -0.35 -1.93 3.16; Si 3.00 1.86 -1.47; O 3.17 1.02 2.02; O -2.53 -0.89 -2.84; O -3.88 0.07 -0.76; Si -3.63 1.58 -0.25; Si -1.41 -1.98 -3.16"}}, "cell 3": {"energy_above_the_free_gas_eV": {"r²SCAN+rVV10": -0.27, "rev-vdW-DF2": -0.17, "PBE0-D3(BJ)": -0.23, "r²SCAN": -0.02}, "r²SCAN+rVV10": {"zero-point_energy_above_the_free_gas's_eV": 0.03, "gas's_wavenumbers_per_cm": [60, 100, 110, 130, 150, 2500], "gas's_bonds_Å": [1.111], "nearest_contacts_Å": "N···O 2.89, N···O 2.97, N···O 3.14, N···O 3.14, N···O 3.15, N···O 3.20", "gas's_Bader_charge": -0.01, "from_its_centre_to_the_untouched_film's_nearest_atom_Å": 2.82, "film's_largest_move_Å": "O 0.09", "film's_strain_energy_eV": 0.02, "film's_bonds_changed": "none", "gas's_atoms_from_its_centre_Å": "N 0.36 0.35 0.24; N -0.36 -0.35 -0.24", "film's_atoms_within_4_Å_of_that_centre": "O -2.02 1.82 0.97; O 2.01 -2.13 -0.10; O 0.00 1.31 -2.88; O -1.50 -1.47 2.47; O 3.42 0.01 -0.46; O 2.24 2.04 -1.72; O -0.21 -3.54 0.32; O -3.42 -0.45 0.98; O -0.80 -1.08 -3.35; O 0.96 -1.23 3.26; Si 1.23 -3.50 -0.39; O 2.70 0.59 2.55; Si -0.56 -0.93 3.65; Si 3.39 1.60 -0.67; Si -2.91 -1.78 1.75; Si -3.51 1.15 1.06; Si 3.52 -1.57 -0.28; Si -1.09 0.47 -3.72; O -0.04 3.72 1.26; Si 1.49 1.89 -3.13; Si -1.63 3.35 1.31; O -0.73 0.68 3.83"}}, "cell 4": {"energy_above_the_free_gas_eV": {"r²SCAN+rVV10": -0.29, "rev-vdW-DF2": -0.24, "PBE0-D3(BJ)": -0.24, "r²SCAN": -0.03}, "r²SCAN+rVV10": {"zero-point_energy_above_the_free_gas's_eV": 0.03, "gas's_wavenumbers_per_cm": [40, 90, 100, 120, 150, 2490], "gas's_bonds_Å": [1.112], "nearest_contacts_Å": "N···O 2.94, N···O 3.01, N···O 3.10, N···O 3.14, N···O 3.14, N···O 3.14", "gas's_Bader_charge": -0.02, "from_its_centre_to_the_untouched_film's_nearest_atom_Å": 3.06, "film's_largest_move_Å": "O 0.08", "film's_strain_energy_eV": 0.01, "film's_bonds_changed": "none", "gas's_atoms_from_its_centre_Å": "N 0.03 0.05 -0.55; N -0.03 -0.05 0.55", "film's_atoms_within_4_Å_of_that_centre": "O 2.95 0.25 -0.94; O -1.48 2.65 1.00; O 2.86 -1.00 1.27; O -2.42 -0.80 -2.09; O 0.29 -3.29 0.17; O -2.89 1.53 -0.94; O -2.06 -2.49 1.10; O 1.64 2.38 -1.91; O -2.73 -0.14 2.17; Si 3.33 -1.16 -0.27; O -0.82 3.14 -1.44; Si -2.07 2.85 -0.50; O 2.51 -2.40 -0.90; Si -2.15 -1.63 2.48; O -0.72 -1.74 3.20; Si -1.31 -3.51 0.09; Si 2.99 1.50 -1.96; Si -3.56 0.28 -1.71"}}, "cell 5": {"energy_above_the_free_gas_eV": {"r²SCAN+rVV10": -0.28, "rev-vdW-DF2": -0.25, "PBE0-D3(BJ)": -0.27, "r²SCAN": -0.06}, "r²SCAN+rVV10": {"zero-point_energy_above_the_free_gas's_eV": 0.02, "gas's_wavenumbers_per_cm": [50, 60, 70, 100, 110, 2490], "gas's_bonds_Å": [1.113], "nearest_contacts_Å": "N···O 3.05, N···O 3.10, N···O 3.21, N···O 3.22, N···O 3.29, N···O 3.29", "gas's_Bader_charge": 0.0, "from_its_centre_to_the_untouched_film's_nearest_atom_Å": 3.13, "film's_largest_move_Å": "O 0.03", "film's_strain_energy_eV": 0.0, "film's_bonds_changed": "none", "gas's_atoms_from_its_centre_Å": "N 0.11 -0.26 0.48; N -0.11 0.26 -0.48", "film's_atoms_within_4_Å_of_that_centre": "O -1.72 -2.64 -0.01; O 3.21 -0.47 0.59; O 0.58 3.20 0.80; O 2.29 1.57 1.98; O -0.53 -1.96 -2.78; O 2.72 2.20 -0.48; O -3.52 -0.69 -0.17; Si 2.13 2.77 0.90; O -1.58 0.25 3.26; O -2.59 -0.29 -2.57; Si -1.32 -0.73 -3.47; Si -3.12 -2.10 0.55; O -0.32 0.51 -3.78; Si 3.29 0.31 2.01; Si 3.37 -1.95 -0.07; O 2.92 -2.08 -1.61"}}}, "run_times": ["r²SCAN+rVV10 relaxation and vibrations of the free gas, in VASP (2 atoms): 443 s on 16 vCPUs (Intel Xeon).", "single points in r²SCAN+rVV10, then rev-vdW-DF2, then r²SCAN, then PBE0-D3(BJ), in VASP, 16 runs (2 to 110 atoms): 156 to 1,847 s each on 16 vCPUs (AMD EPYC, Intel Xeon).", "r²SCAN+rVV10 relaxation of the film alone, in VASP, 7 runs (108 atoms): 224 to 429 s each on 16 vCPUs (AMD EPYC, Intel Xeon).", "the search for sites and paths with the learned potential PET-MAD-S 1.6, 5 runs (110 atoms): 2,392 to 4,049 s each on 16 vCPUs (AMD EPYC).", "r²SCAN+rVV10 relaxation of the gas at a site, in VASP, 18 runs (110 atoms): 201 to 1,156 s each on 16 vCPUs (AMD EPYC, Intel Xeon).", "r²SCAN+rVV10 search for the saddle at a top, in VASP, 8 runs (110 atoms): 433 to 2,408 s each on 16 vCPUs (AMD EPYC, Intel Xeon).", "r²SCAN+rVV10 relaxations from both sides of the highest top, in VASP, 5 runs (110 atoms): 1,434 to 2,125 s each on 16 vCPUs (AMD EPYC, Intel Xeon).", "single points in r²SCAN+rVV10, in VASP, 10 runs (108 atoms): 226 to 547 s each on 16 vCPUs (AMD EPYC, Intel Xeon).", "r²SCAN+rVV10 vibrations of the gas in the held film, in VASP, 10 runs (110 atoms): 569 to 1,514 s each on 16 vCPUs (AMD EPYC, Intel Xeon)."]}